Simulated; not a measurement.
{"step": "Rh(CH2CHCHCH2)(Cp)* + H* → Rh(CH2CHCHCH2)* + CpH*", "abbreviations": {"CpH": "cyclopentadiene, C5H6", "Cp": "cyclopentadienyl, C5H5"}, "face": "Rh(100)", "about": "Part of a network of reactions for the thermal atomic layer deposition of Rh on itself. The slab was cut from the crystal at rev-vdW-DF2's lattice (a = 3.811 Å), and is 7.6 Å thick, with its lowest 60% of atoms held. In rev-vdW-DF2 its surface energy is 14% above that of the lowest face that was tried, (111). In rev-vdW-DF2's tests of this slab with Cl, CO and an adatom, a finer k-mesh than the energies' moved an energy of adsorption by up to 0.01 eV (0.6%), a wider cell (where the site was the same) by 0.007 eV (0.4%), and more held layers by 0.02 eV (1.1%), where the percentages are of those energies' mean size.", "method": "Plane-wave PAW DFT in our DFT code. rev-vdW-DF2 made the structures and vibrations, from starts that learned potentials proposed, and r²SCAN+rVV10, optB88-vdW and RPBE are single points on those structures. optB88-vdW is close kin to rev-vdW-DF2, so their agreement shows little, and RPBE has no dispersion, so it binds large fragments too weakly. A star marks what is adsorbed. Each fragment is alone in its cell on a clean face, where a film that grows is crowded and rough. Energies are electronic, with no zero-point energy unless they say so. The slab is Rh125, with its lowest 75 atoms held, in a cell of 1.82 nm² by 25 Å, with a dipole correction. Its k-mesh is 2×2 shifted for structures and 3×3 shifted for energies, which are extrapolated from a Gaussian smearing of 0.2 eV. Each energy had a search for lower electronic states. rev-vdW-DF2's also tested for a magnet, and the other methods have spin only where it found one. Wavenumbers are with the slab held still, so by the reduced mass the stretch of a bond to one of its atoms is too low, by up to about half where that atom is much the lighter. Reactants and products are each at their lowest found, and apart, from runs that aren't among those timed here. For a metal complex that any cycle doses, a whole silane, H2, O2, O3 and N2O, that is only among the forms in which it lands from the gas. Atoms count as bonded within 1.22 times the sum of their covalent radii plus 0.1 Å, and hollows of different stacking aren't told apart.", "search": "The learned potential PET-MAD began 64 scans, and refined the lowest. Another learned potential climbed from 32 copies of the lowest tops. DFT tried 1 of the lowest paths, and a lower one may exist. Moves between sites and conformers are taken to be faster than the step. One calculator jumped between all these structures, which is the likely cause of any warning on its trajectory's energy.", "known_errors": ["Against 15 barriers of small molecules on Ru, Rh, Ir and NiAl, derived from measurements (three are those of functionals that match molecular beams, one of them RPBE), the mean absolute error was 0.41 eV (46% of the mean size) in rev-vdW-DF2, 0.50 (55%) in r²SCAN+rVV10, 0.35 (39%) in optB88-vdW and 0.16 (18%) in RPBE. On average rev-vdW-DF2 put the 7 from the gas 0.56 eV (77%) too low, the 5 splittings on the surface 0.29 eV (31%) too low and the 3 recombinations 0.28 eV (22%) too high. In rev-vdW-DF2, 29 differences between them of over 0.2 eV (0.87 on average) were 58% off, and 86% had the right sign. So rev-vdW-DF2 missed our pass mark (0.2 eV and 25%, with differences under 50% off and 85% right in sign). RPBE met it. Trends between faces are barely tested. No measured case had a halogen, a precursor or a large ligand, or was on Mo or a silicide.", "In all 26 whole reactions that were checked against tabulated enthalpies (of metal halides, carbonyls and RuO₄), all four methods put the way from the gaseous precursor to the film too far uphill, by a mean 1.6 to 1.9 eV a molecule (47% to 57% of the mean size). Their spread doesn't show this error, and how it's shared among the steps is unknown.", "A random 162 steps were searched again on PET-MAD alone, about three times as hard and from another seed. In rev-vdW-DF2 its top was over 0.1 eV lower (about 14% of a typical barrier) in 24, and that much higher in 11. Only 10 of the lower ones were converged saddles that lead to the products, and those were at most 0.5 eV lower.", "As a test of the program alone, VASP made r²SCAN+rVV10 single points on the same structures for 1099 steps of smaller fragments without spin. Its barriers differed from our DFT code's by a mean 0.004 eV (0.6% of their mean size), and by at most 0.03."], "outcome": "The top is a saddle that was converged on DFT's forces, with a negative curvature along its mode. DFT relaxations from its two sides gave the structures before and after it. Those could stop at 0.05 eV/Å, so either may be a shelf and no true minimum. It's the highest point of a path of several stages, not all of which DFT followed.", "top_above_the_reactants_eV": {"r²SCAN+rVV10": 1.07, "optB88-vdW": 0.86, "RPBE": 0.8}, "reaction_energy_eV": {"rev-vdW-DF2": -0.03, "r²SCAN+rVV10": 0.08, "optB88-vdW": -0.18, "RPBE": -0.41, "range": "0.49 eV, 280% of their mean size (0.26 eV without RPBE)", "signs": "differ"}, "rates": {"about": "By transition-state theory, at kT/h over the highest in free energy of the top and the two sides, with no tunnelling, diffusion or count of equivalent paths. Where two fragments meet, a constant is per site, and is to be multiplied by both coverages. The adsorbate's atoms vibrate harmonically on a rigid slab, with imaginary modes and those under 50 cm⁻¹ raised to that, which understates the entropy of what is loosely bound.", "°C": [200, 300, 400], "forward": {"rev-vdW-DF2_zero_point_change_to_the_top_eV": 0.07, "rev-vdW-DF2_prefactor_over_the_top_at_300_°C_per_s": "5.0e+12", "log10_rate_constant_per_s": {"rev-vdW-DF2": [2.0, 3.8, 5.2], "r²SCAN+rVV10": [0.5, 2.6, 4.2], "optB88-vdW": [2.7, 4.5, 5.7], "RPBE": [3.5, 5.1, 6.2], "range": [3.0, 2.5, 2.0], "range_without_RPBE": [2.2, 1.9, 1.5]}}, "backward": {"rev-vdW-DF2_zero_point_change_to_the_top_eV": -0.14, "rev-vdW-DF2_prefactor_over_the_top_at_300_°C_per_s": "4.3e+12", "log10_rate_constant_per_s": {"rev-vdW-DF2": [3.8, 5.4, 6.5], "r²SCAN+rVV10": [3.4, 5.1, 6.3], "optB88-vdW": [2.9, 4.7, 5.9], "RPBE": [1.2, 3.2, 4.7], "range": [2.6, 2.2, 1.8], "range_without_RPBE": [0.9, 0.7, 0.6]}}}, "in_rev-vdW-DF2": {"apart": {"Rh(CH2CHCHCH2)(Cp)*": "Rh to 4 Rh; C to 1 Rh (×5); C to 2 Rh (×2); H to 1 Rh", "H*": "H to 2 Rh", "Rh(CH2CHCHCH2)*": "Rh to 4 Rh; C to 1 Rh (×2)", "CpH*": "C to 1 Rh (×4); H to 1 Rh"}, "along_the_path": {"before": {"eV_against_the_top_on_the_structures_mesh": -0.66, "parting_Rh1–C12_Å": 2.06, "forming_C20–H22_Å": 2.72, "bonded": "Rh to 4 Rh; C to 1 Rh (×6); H to 2 Rh"}, "top": {"eV_against_the_top_on_the_structures_mesh": 0.0, "parting_Rh1–C12_Å": 2.05, "forming_C20–H22_Å": 1.48, "bonded": "Rh to 4 Rh; C to 1 Rh (×6); H to 1 Rh"}, "after": {"eV_against_the_top_on_the_structures_mesh": -0.29, "parting_Rh1–C12_Å": 2.1, "forming_C20–H22_Å": 1.1, "bonded": "Rh to 4 Rh; C to 1 Rh (×5)"}}, "at_the_top": {"bonds_to_the_slab_Å": {"Rh1–Rh(s)": [2.48, 2.56, 2.6, 2.69], "C7–Rh(s)": [2.21], "C9–Rh(s)": [2.1], "C14–Rh(s)": [2.23], "C16–Rh(s)": [2.11], "C18–Rh(s)": [2.09], "C20–Rh(s)": [2.4], "H22–Rh(s)": [1.66]}, "own_bonds_Å": {"Rh1–C2": 2.14, "Rh1–C5": 2.2, "C2–C5": 1.41, "C5–C7": 1.46, "C7–C9": 1.47, "Rh1–C12": 2.05, "C12–C14": 1.49, "C14–C16": 1.48, "C16–C18": 1.49, "C12–C20": 1.5, "C18–C20": 1.5}, "bader_charge_e": -0.18, "bader_charges_e": {"Rh1": 0.21, "C2": -0.1, "C5": -0.07, "C7": -0.08, "C9": -0.11, "C12": -0.08, "C14": -0.09, "C16": -0.1, "C18": -0.09, "C20": -0.08}, "work_function_eV": {"clean": 5.37, "with_it": 4.51}, "d_band_centre_of_the_bonded_atoms_when_clean_eV": -1.69, "largest_move_of_a_slab_atom_Å": 0.26, "wavenumbers_cm-1": "920i 64 73 105 118 125 139 150 181 198 274 308 332 345 380 432 439 488 539 543 579 606 623 704 728 732 751 815 835 854 856 894 894 900 907 917 924 943 1001 1010 1011 1033 1046 1139 1184 1199 1214 1220 1259 1287 1323 1372 1398 1471 1736 2896 2924 2932 2972 2986 2999 3014 3018 3026 3036 3096", "structure_Å": "Rh1 0.00 0.00 1.73; C2 0.15 -1.24 3.46; H3 -0.16 -0.69 4.35; H4 -0.41 -2.17 3.28; C5 1.46 -1.10 2.96; H6 2.09 -0.31 3.37; C7 2.17 -2.08 2.14; H8 3.26 -1.93 2.16; C9 1.77 -3.49 2.07; H10 2.57 -4.20 2.33; H11 0.82 -3.74 2.56; C12 0.00 1.79 2.73; H13 0.06 1.49 3.79; C14 1.18 2.55 2.21; H15 2.16 2.38 2.67; C16 0.75 3.95 1.99; H17 1.30 4.77 2.47; C18 -0.74 3.98 2.01; H19 -1.23 4.83 2.51; C20 -1.21 2.60 2.36; H21 -2.03 2.57 3.09; H22 -2.25 2.03 1.49; Rh(s) 1.48 1.63 0.20; Rh(s) 1.60 -1.25 0.18; Rh(s) -1.32 1.61 0.18; Rh(s) -1.34 -1.19 0.03; Rh(s) 1.46 -3.85 0.03; Rh(s) 1.42 4.26 0.01; Rh(s) -1.25 4.27 0.00"}}, "notes": ["Whatever has over nine atoms other than H is in a wider cell than the rest. Each energy is taken against its own cell's clean slab."], "notes_on_the_results": {"doubts": ["Rh(CH2CHCHCH2)(Cp)* has a ring that lies on the slab, and holds its Rh by only one carbon, so it's well on the way to splitting."]}, "run_times": ["a search for a fragment's poses with the learned potential PET-MAD (146 atoms): 1,762 s on 16 vCPUs (AMD EPYC).", "a search for a step's saddles with the learned potential PET-MAD (147 atoms): 7,717 s on 16 vCPUs (AMD EPYC).", "rev-vdW-DF2 search for a saddle and its ends in our DFT code, with the learned potential PET-MAD choosing the steps (147 atoms): 3,996 s on 16 vCPUs (Intel Xeon).", "rev-vdW-DF2 relaxation of a slab in our DFT code (125 atoms): 209 s on 16 vCPUs (Intel Xeon).", "a run of our DFT code that needed more memory, 2 runs (125 to 147 atoms): 438 to 912 s each on 16 vCPUs (Intel Xeon).", "rev-vdW-DF2 single point on a slab in our DFT code, with a search for lower electronic states, 2 runs (125 to 147 atoms): 373 to 1,073 s each on 32 vCPUs (AMD EPYC, Intel Xeon).", "r²SCAN+rVV10 single point on a slab in our DFT code, with a search for lower electronic states, 2 runs (125 to 147 atoms): 561 to 1,048 s each on 16 vCPUs (Intel Xeon).", "optB88-vdW single point on a slab in our DFT code, with a search for lower electronic states, 2 runs (125 to 147 atoms): 151 to 169 s each on 16 vCPUs (AMD EPYC, Intel Xeon).", "RPBE single point on a slab in our DFT code, with a search for lower electronic states, 2 runs (125 to 147 atoms): 285 to 490 s each on 16 vCPUs (Intel Xeon).", "rev-vdW-DF2 single point on a slab in our DFT code, with a search for lower electronic states (125 atoms): 210 s on 16 vCPUs (Intel Xeon).", "searches for saddles and their ends with a learned potential, and not DFT (147 atoms): 24 s on one shared H100.", "rev-vdW-DF2 force constants of an adsorbate by finite differences in our DFT code, 4 runs (147 atoms): 1,249 to 4,668 s each on 16 vCPUs (AMD EPYC, Intel Xeon)."]}